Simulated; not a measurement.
{"formula": "SrCrF4", "space_group": "C2/c", "property": "relaxed structure and formation energy", "method": {"name": "r²SCAN+U (U = 1 eV on Cr)", "program": "dft", "known_error": "On oxides and halides with a U in our tests, it missed measured formation enthalpies by 0.03 eV per atom and volumes by 1% on average. Its competing phases and elements may have used any of our builds. Put on one zero, their energies agreed within 0.13 meV per atom in nine of ten, but about one magnetic run in fifty ended in another state."}, "notes": ["A learned potential took the relaxation's first steps, and DFT finished it. No distortion of lower symmetry was looked for, except any that an order of spins or orbitals brings, so the crystal may be unstable against one.", "The hull is built from a list of measured and predicted phases of these elements, in the same method. Most of those were relaxed by a learned potential and then loosely by DFT, which in a few left the potential's cell as it was.", "The energies of the metals with a U, and of O₂, F₂ and Cl₂, each have a shift that is fitted to measured formation enthalpies.", "In our tests on fluorides of Cr and Co, the method favoured the metal's higher valence by about 0.2 eV per metal atom, which bears on the energy above the hull.", "A label such as F1 counts that element's sites, in the structure's order.", "The formation energy is relative to fcc Sr (ferromagnetic in r²SCAN, unlike the real metal; the moments lower that metal by about 8 meV per Sr atom), Cr's fitted energy and F₂'s fitted energy.", "In our tests on five chlorides and bromides, the gap in r²SCAN with a U was up to 1.5 eV too narrow. We have tested no fluoride, whose gap may be several eV too narrow.", "r²SCAN+U can choose the wrong magnetic order, or give one to a crystal that really has none."], "caution": "Some of these results are doubtful; see the notes after them.", "values": {"formation_energy_eV_per_atom": -3.461, "energy_above_hull_meV_per_atom": 37, "band_gap_eV": 2.98, "gap_is_direct": false, "least_direct_gap_eV": 3.07, "density_g_per_cm3": 4.06, "volume_Å3_per_atom": 14.68, "magnetic_order": "ferromagnetic", "kind_of_order_is_decided_in_this_method": true, "net_moment_μB_per_formula_unit": 4.0, "dimensions_of_bonding": 3, "is_polar": false, "nearest_neighbours_Å": {"Cr–F": 1.98, "Sr–F": 2.47}, "neighbours": {"Sr": "8 F at 2.47 to 2.54 Å", "Cr": "6 F (2 at 1.98, 2 at 2.00 and 2 at 2.71 Å) [CrF₄ square, angles 85 to 98°; 2 more F at 3.02 Å]", "F1": "1 Cr at 1.98 Å and 2 Sr at 2.47 and 2.49 Å", "F2": "2 Cr at 2.00 and 2.71 Å and 2 Sr at 2.48 and 2.54 Å"}, "shortest_distances_of_other_pairs_Å": {"Sr–Cr": 3.59, "Cr–Cr": 3.83, "Sr–Sr": 3.96}, "lowest_mixture_of_other_formulas": [{"formula": "SrCrF5", "space_group": "P2_12_12_1", "share_of_atoms": 0.778, "formation_energy_eV_per_atom": -3.578, "structure_is_by_analogy": true}, {"formula": "SrF2", "space_group": "Fm-3m", "share_of_atoms": 0.167, "formation_energy_eV_per_atom": -4.254, "structure_is_from": "the Materials Project"}, {"formula": "Cr", "share_of_atoms": 0.056}], "energy_above_that_mixture_meV_per_atom": 31}, "measured": ["Measured on SrCrF4 (I-4c2): density 4.11 g/cm³ (direct density measurement).", "Measured on SrCrF4 (I-4c2): density 4.07 g/cm³ (X-ray density, X-ray diffraction).", "Measured on SrCrF4 (I4/mcm): volume 14.64 Å³/atom (diffraction)."], "structure": {"cell": {"a": 7.171, "b": 11.205, "c": 5.627, "beta": 128.79}, "sites": [["Sr", "4e", 0, 0.1271, 0.25], ["Cr", "4e", 0, 0.6159, 0.25], ["F", "8f", 0.1674, 0.265, 0.6842], ["F", "8f", 0.2293, 0.4989, 0.2903]], "relaxed_in": "r²SCAN+U (U = 1 eV on Cr)", "before_relaxation": {"source": "a calculated one from the Alexandria database", "space_group": "C2/c", "cell": {"a": 7.296, "b": 11.435, "c": 5.649, "beta": 128.66}, "sites": [["Sr", "4e", 0, 0.1299, 0.25], ["Cr", "4e", 0, 0.606, 0.25], ["F", "8f", 0.1575, 0.2741, 0.6682], ["F", "8f", 0.2314, 0.4909, 0.2784]]}}, "notes_on_the_results": {"notes": ["Through its 8 F, Sr shares edges with 4 Sr and 4 Cr, and corners with 4 Cr. Through its 6 F, Cr shares edges with 4 Sr and 2 Cr, and corners with 4 Sr.", "The crystal lies 37 meV per atom above another structure of this formula, a measured one (COD 1534091) in space group I4/mcm. That structure has a formation energy of −3.498 eV per atom and 14.7 Å³ per atom, and is listed with 12 atoms in its primitive cell. On its own mesh of k-points, that structure's gap is 3.2 eV in r²SCAN+U (a full calculation may find another magnetic order, and a gap that differs by about 1 eV).", "The lowest calculated mixture of competing phases rests on the fitted energy of Cr, with which that metal's compounds are usually off by 0.1 eV for each of its atoms, and seldom by over 0.3. Alloys and other metal-rich compounds of Cr are left out in r²SCAN+U, and one of them might lower the mixture.", "Occupations of the d shells' natural orbitals, out of 1 for each spin, with U = 1 eV on Cr: Cr, majority 0.99 × 2, 0.98, 0.94, 0.18 and minority 0.13, 0.06, 0.04 × 3.", "The electrons with a U may settle in several states, and this is the lowest that a search found in this cell.", "The band gap is indirect, from the zone-boundary point k = (0, 1, 0) to a point near k = (0.13, 0, 0.26). Both edges of the gap belong to the majority spin. The least direct gap within one spin lies at a point near k = (0.11, 0.67, −0.06). Here k is in the reciprocal axes of the conventional cell."]}, "run_times": {"relaxation_and_ground_state": ["The learned potential PET-OMat, first guess at the structure, which DFT may not use (12 atoms): 10 s on 4 vCPUs (AMD EPYC).", "r²SCAN+U single point, 8 runs (spin-polarised): from 9 s to 23 s (both of those: 12 atoms, 36 k-points, light settings) on 4 vCPUs (Intel Xeon), summing to 2.3 min.", "r²SCAN+U single point, 7 runs (24 atoms, spin-polarised): from 7 s (24 k-points, light settings) to 25 s (128 k-points) on 16 vCPUs, summing to 81 s.", "r²SCAN+U search for the lowest filling of the orbitals, 2 runs (12 atoms, 16 k-points, spin-polarised, light settings): 9 to 10 s each on 4 vCPUs (Intel Xeon).", "r²SCAN+U relaxation, 4 runs (12 atoms, spin-polarised): from 14 s (48 k-points, 6 steps) to 20 s (256 k-points, 2 steps) on 16 vCPUs (AMD EPYC), summing to 67 s.", "r²SCAN+U single point with band energies, 2 runs (12 atoms, 256 k-points, spin-polarised): 15 s (bands at 42 k-points) and 16 s (bands at 95 k-points) on 16 vCPUs (AMD EPYC).", "Together these used 59 vCPU-minutes."]}}